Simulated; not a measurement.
{"formula": "Y3VO5(OH)3", "space_group": "P2_1/m", "property": "phonon spectrum", "method": {"name": "harmonic phonons by finite displacements in r²SCAN+U", "program": "The DFT code for the forces and phonopy 4.13 for the interpolation, with our own scripts for the force constants and sums", "known_error": "In our tests of r²SCAN on magnetic insulators, mostly with a U, the highest optical frequency at Γ, without any longitudinal shift, was typically 1% from the measured one and at worst 35% (17 crystals), and the entropy, which lacks the spins' part, up to 22% too low (4)."}, "notes": ["The force constants are from frozen waves at 8 distinct wavevectors, on a superlattice that is at least 11 Å across.", "The LO–TO splitting is from Born charges and ε∞ found by perturbation theory with PBEsol+U, on the crystal as relaxed in PBEsol+U, with a U of 2.4 eV on V, so the longitudinal modes and the highest frequency are less sure than the rest.", "The optical frequencies at Γ are without the shift of the longitudinal modes.", "The sums over the modes are given whether or not the crystal survives to each temperature, and leave out anharmonicity, thermal expansion and the spins' part.", "An instability between the calculated wavevectors could be missed, as could a weak one to a uniform strain.", "The Debye temperature is that of a Debye spectrum with the same mean frequency, and can lie far from the usual one, which rests on the sound waves.", "The dispersion's lines are in the reciprocal axes of the conventional cell, and run from Γ up to the wave that doubles the primitive cell. A point with * is interpolated, which is least sure for the lowest branches, and can make a real mode imaginary. At ζ = 0 the longitudinal modes have their shift for that direction.", "Wavevectors q are in the reciprocal axes of the conventional cell.", "The remaining notes are on the crystal's structure and ground state.", "r²SCAN+U can choose the wrong magnetic order, or give one to a crystal that really has none.", "A U can give moments to a compound with one d electron that really has none, as it does the metal SrVO₃, and VO₂, whose ions really pair."], "caution": "The crystal's structure or ground state is in some doubt; see the notes after the results.", "structure": {"cell": {"a": 5.538, "b": 10.292, "c": 5.908, "beta": 105.21}, "sites": [["Y", "2e", 0.229, 0.25, 0.2035], ["Y", "4f", 0.3145, 0.0394, 0.6949], ["V", "2e", 0.8125, 0.25, 0.5399], ["O", "2e", 0.4309, 0.25, 0.894], ["O", "2e", 0.9309, 0.25, 0.8361], ["O", "4f", 0.004, 0.6251, 0.5971], ["O", "4f", 0.2715, 0.02, 0.0639], ["O", "4f", 0.4589, 0.6303, 0.5395], ["H", "2e", 0.6104, 0.25, 0.9139], ["H", "4f", 0.1569, 0.5451, 0.0907]], "relaxed_in": "r²SCAN+U (U = 1 eV on V)", "starting_structure": "a calculated one from the Materials Project"}, "values": {"has_imaginary_modes": false, "highest_frequency_cm-1": 3763, "optical_frequencies_at_gamma_cm-1": [82, 90, 107, 120, 120, 141, 154, 159, 161, 165, 178, 184, 184, 188, 192, 196, 200, 209, 214, 218, 229, 229, 239, 253, 254, 265, 266, 272, 277, 279, 280, 293, 294, 304, 309, 313, 313, 320, 336, 338, 346, 365, 371, 378, 382, 389, 404, 406, 419, 435, 436, 436, 459, 471, 484, 489, 494, 497, 506, 513, 522, 548, 559, 567, 575, 591, 606, 631, 687, 696, 700, 720, 732, 779, 789, 817, 840, 843, 855, 858, 875, 3624, 3624, 3744, 3747, 3751, 3758], "highest_longitudinal_frequency_at_gamma_cm-1": 3763, "frequencies_at_zone_boundary_cm-1": {"q = (0, 1/2, 0)": [47, 47, 57, 57, 96, 96, 125, 125, 147, 147, 167, 167, 171, 171, 178, 178, 191, 191, 202, 202, 213, 213, 233, 233, 240, 240, 245, 245, 258, 258, 269, 269, 291, 291, 298, 298, 309, 309, 315, 315, 337, 337, 346, 346, 362, 362, 378, 378, 401, 401, 415, 415, 434, 434, 459, 459, 482, 482, 493, 493, 511, 511, 521, 521, 550, 550, 581, 581, 621, 621, 681, 681, 698, 698, 731, 731, 783, 783, 831, 831, 845, 845, 871, 871, 3624, 3624, 3746, 3746, 3756, 3756], "q = (0, 0, 1/2)": [72, 83, 96, 102, 109, 128, 130, 134, 135, 142, 147, 157, 165, 169, 170, 171, 183, 186, 191, 202, 203, 206, 226, 233, 238, 241, 261, 263, 264, 271, 271, 272, 274, 290, 294, 295, 302, 307, 314, 314, 327, 341, 347, 359, 361, 371, 371, 386, 394, 395, 409, 431, 432, 436, 442, 467, 477, 482, 483, 484, 488, 501, 522, 543, 553, 563, 581, 590, 592, 625, 633, 641, 681, 687, 732, 746, 780, 791, 812, 855, 856, 874, 891, 899, 3624, 3625, 3744, 3748, 3751, 3756], "q = (1/2, 0, 1/2)": [72, 103, 108, 114, 116, 127, 133, 134, 140, 145, 146, 161, 162, 169, 180, 184, 189, 190, 193, 200, 202, 212, 218, 229, 233, 245, 256, 258, 267, 270, 270, 272, 272, 293, 296, 304, 306, 322, 330, 339, 342, 354, 366, 374, 376, 376, 388, 391, 399, 402, 411, 412, 416, 420, 434, 442, 455, 475, 480, 501, 503, 527, 540, 547, 551, 553, 561, 604, 606, 619, 630, 642, 664, 700, 728, 732, 791, 791, 800, 846, 853, 858, 871, 882, 3627, 3627, 3744, 3747, 3753, 3760], "q = (1/2, 0, 0)": [81, 100, 103, 107, 110, 130, 130, 140, 141, 150, 155, 155, 158, 172, 175, 181, 194, 200, 201, 202, 208, 214, 219, 224, 229, 232, 254, 264, 264, 269, 277, 283, 287, 307, 315, 315, 316, 317, 323, 343, 344, 353, 357, 363, 364, 367, 374, 387, 396, 399, 420, 421, 422, 426, 439, 447, 458, 480, 484, 490, 504, 517, 524, 538, 554, 555, 564, 593, 624, 630, 647, 648, 683, 694, 730, 737, 785, 791, 798, 846, 851, 852, 854, 883, 3627, 3628, 3744, 3748, 3753, 3759], "q = (0, 1/2, 1/2)": [84, 84, 99, 99, 129, 129, 131, 131, 140, 140, 144, 144, 162, 162, 180, 180, 181, 181, 200, 200, 209, 209, 219, 219, 239, 239, 260, 260, 267, 267, 277, 277, 284, 284, 295, 295, 304, 304, 313, 313, 338, 338, 348, 348, 366, 366, 383, 383, 391, 391, 418, 418, 428, 428, 456, 456, 469, 469, 491, 491, 506, 506, 528, 528, 555, 555, 578, 578, 627, 627, 634, 634, 683, 683, 736, 736, 785, 785, 831, 831, 870, 870, 894, 894, 3624, 3624, 3746, 3746, 3755, 3755], "q = (1/2, 1/2, 0)": [92, 92, 108, 108, 118, 118, 132, 132, 151, 151, 161, 161, 169, 169, 175, 175, 193, 193, 199, 199, 208, 208, 228, 228, 231, 231, 253, 253, 273, 273, 288, 288, 301, 301, 307, 307, 317, 317, 325, 325, 345, 345, 360, 360, 367, 367, 380, 380, 396, 396, 416, 416, 434, 434, 440, 440, 470, 470, 490, 490, 510, 510, 540, 540, 554, 554, 583, 583, 608, 608, 651, 651, 686, 686, 734, 734, 791, 791, 817, 817, 850, 850, 874, 874, 3627, 3627, 3745, 3745, 3757, 3757], "q = (1/2, 1/2, 1/2)": [96, 96, 109, 109, 125, 125, 134, 134, 141, 141, 153, 153, 158, 158, 184, 184, 196, 196, 198, 198, 207, 207, 224, 224, 238, 238, 260, 260, 266, 266, 271, 271, 283, 283, 309, 309, 317, 317, 328, 328, 350, 350, 363, 363, 380, 380, 382, 382, 400, 400, 414, 414, 419, 419, 437, 437, 469, 469, 482, 482, 527, 527, 539, 539, 554, 554, 581, 581, 613, 613, 629, 629, 687, 687, 729, 729, 795, 795, 816, 816, 862, 862, 875, 875, 3627, 3627, 3745, 3745, 3757, 3757]}, "dispersion_cm-1": {"(ζ, 0, 0)": {"ζ = 0": [0, 0, 0, 82, 90, 107, 120, 121, 144, 154, 159, 161, 165, 178, 184, 184, 189, 192, 196, 200, 209, 214, 218, 229, 229, 239, 253, 254, 266, 271, 274, 279, 280, 293, 294, 295, 304, 313, 313, 316, 320, 336, 346, 365, 371, 375, 378, 382, 395, 406, 408, 419, 435, 436, 436, 459, 480, 489, 490, 494, 497, 506, 517, 522, 559, 567, 575, 590, 606, 631, 665, 693, 696, 700, 720, 732, 779, 789, 817, 840, 851, 855, 858, 875, 3624, 3630, 3744, 3747, 3751, 3761], "ζ = 1/4*": [50, 58, 94, 103, 109, 111, 130, 133, 138, 142, 156, 161, 164, 168, 181, 186, 187, 196, 198, 199, 207, 219, 222, 226, 230, 237, 248, 257, 269, 271, 279, 279, 285, 290, 304, 308, 308, 313, 323, 334, 334, 342, 352, 363, 367, 370, 374, 387, 389, 408, 414, 417, 425, 430, 435, 466, 469, 481, 483, 494, 502, 511, 518, 538, 555, 564, 565, 592, 608, 639, 658, 670, 686, 696, 726, 734, 782, 793, 803, 844, 851, 854, 855, 879, 3626, 3629, 3744, 3747, 3752, 3760], "ζ = 1/2": [81, 100, 103, 107, 110, 130, 130, 140, 141, 150, 155, 155, 158, 172, 175, 181, 194, 200, 201, 202, 208, 214, 219, 224, 229, 232, 254, 264, 264, 269, 277, 283, 287, 307, 315, 315, 316, 317, 323, 343, 344, 353, 357, 363, 364, 367, 374, 387, 396, 399, 420, 421, 422, 426, 439, 447, 458, 480, 484, 490, 504, 517, 524, 538, 554, 555, 564, 593, 624, 630, 647, 648, 683, 694, 730, 737, 785, 791, 798, 846, 851, 852, 854, 883, 3627, 3628, 3744, 3748, 3753, 3759]}, "(0, ζ, 0)": {"ζ = 0": [0, 0, 0, 88, 90, 108, 120, 121, 141, 154, 161, 165, 172, 178, 184, 186, 188, 192, 200, 204, 209, 214, 218, 229, 229, 239, 253, 254, 265, 271, 277, 278, 279, 289, 293, 294, 304, 309, 313, 313, 336, 338, 340, 350, 365, 371, 378, 382, 389, 404, 406, 435, 436, 436, 440, 471, 479, 484, 489, 494, 506, 507, 513, 535, 548, 559, 567, 591, 606, 631, 667, 687, 696, 700, 729, 731, 779, 789, 817, 840, 843, 858, 858, 875, 3624, 3624, 3744, 3747, 3756, 3758], "ζ = 1/4*": [24, 29, 51, 73, 83, 112, 116, 135, 137, 153, 161, 166, 170, 177, 182, 184, 189, 194, 197, 205, 206, 218, 221, 231, 235, 238, 251, 254, 262, 265, 270, 272, 286, 289, 293, 297, 305, 313, 314, 317, 335, 340, 340, 349, 363, 367, 378, 379, 395, 405, 407, 426, 434, 435, 449, 467, 480, 481, 493, 497, 500, 510, 520, 529, 546, 557, 571, 588, 611, 628, 672, 686, 696, 699, 730, 732, 780, 787, 822, 838, 844, 850, 866, 874, 3624, 3624, 3745, 3747, 3756, 3757], "ζ = 1/2": [47, 47, 57, 57, 96, 96, 125, 125, 147, 147, 167, 167, 171, 171, 178, 178, 191, 191, 202, 202, 213, 213, 233, 233, 240, 240, 245, 245, 258, 258, 269, 269, 291, 291, 298, 298, 309, 309, 315, 315, 337, 337, 346, 346, 362, 362, 378, 378, 401, 401, 415, 415, 434, 434, 459, 459, 482, 482, 493, 493, 511, 511, 521, 521, 550, 550, 581, 581, 621, 621, 681, 681, 698, 698, 731, 731, 783, 783, 831, 831, 845, 845, 871, 871, 3624, 3624, 3746, 3746, 3756, 3756]}, "(0, 0, ζ)": {"ζ = 0": [0, 0, 0, 82, 90, 107, 120, 121, 141, 154, 159, 161, 165, 178, 184, 184, 189, 192, 196, 200, 212, 214, 218, 229, 239, 242, 253, 254, 266, 270, 271, 278, 280, 293, 294, 300, 304, 313, 313, 320, 336, 336, 338, 346, 365, 371, 378, 382, 391, 406, 419, 435, 436, 436, 437, 459, 471, 489, 494, 495, 497, 506, 522, 537, 559, 567, 573, 575, 593, 606, 631, 691, 696, 700, 720, 732, 779, 796, 817, 840, 855, 858, 875, 900, 3624, 3625, 3744, 3747, 3751, 3759], "ζ = 1/4*": [48, 53, 85, 95, 101, 104, 117, 127, 145, 153, 156, 159, 161, 162, 178, 181, 182, 188, 196, 201, 211, 214, 222, 234, 235, 238, 256, 260, 266, 267, 272, 277, 278, 292, 296, 299, 303, 307, 314, 324, 327, 333, 346, 348, 367, 372, 377, 384, 390, 402, 416, 430, 433, 435, 442, 467, 469, 487, 488, 489, 491, 505, 523, 538, 557, 561, 578, 586, 590, 612, 633, 668, 686, 692, 731, 737, 780, 793, 815, 855, 856, 868, 874, 902, 3624, 3625, 3744, 3747, 3751, 3758], "ζ = 1/2": [72, 83, 96, 102, 109, 128, 130, 134, 135, 142, 147, 157, 165, 169, 170, 171, 183, 186, 191, 202, 203, 206, 226, 233, 238, 241, 261, 263, 264, 271, 271, 272, 274, 290, 294, 295, 302, 307, 314, 314, 327, 341, 347, 359, 361, 371, 371, 386, 394, 395, 409, 431, 432, 436, 442, 467, 477, 482, 483, 484, 488, 501, 522, 543, 553, 563, 581, 590, 592, 625, 633, 641, 681, 687, 732, 746, 780, 791, 812, 855, 856, 874, 891, 899, 3624, 3625, 3744, 3748, 3751, 3756]}}, "density_of_states": {"bin_width_cm-1": 200, "percent_of_modes": [21, 34, 21, 11, 7, 0, 0, 0, 0, 0, 0, 0, 0, 0, 0, 0, 0, 0, 7]}, "mean_frequency_cm-1": 613, "mean_frequency_by_element_cm-1": {"Y": 190, "V": 382, "O": 418, "H": 1634}, "debye_temperature_of_the_mean_frequency_K": 1176, "widest_gap_cm-1": 2722, "branch_groups": [{"branches": 74, "range_cm-1": [0, 700], "kinetic_energy_percent": {"O": 61, "Y": 24}}, {"branches": 2, "range_cm-1": [720, 746], "kinetic_energy_percent": {"H": 73, "O": 23}}, {"branches": 8, "range_cm-1": [779, 902], "kinetic_energy_percent": {"H": 70, "O": 23}}, {"branches": 2, "range_cm-1": [3624, 3632], "kinetic_energy_percent": {"H": 94}}, {"branches": 4, "range_cm-1": [3744, 3763], "kinetic_energy_percent": {"H": 94}}], "zero_point_energy_meV_per_atom": 114.0, "vibrational_free_energy_meV_per_atom": {"50 K": 114, "100 K": 113, "200 K": 106, "298 K": 92, "600 K": 18, "1000 K": -131}, "vibrational_entropy_J_per_K_mol_atoms": {"50 K": 0.7, "100 K": 3.4, "200 K": 10.2, "298 K": 16.3, "600 K": 29.9, "1000 K": 41.2}, "isochoric_heat_capacity_J_per_K_mol_atoms": {"50 K": 1.9, "100 K": 6.4, "200 K": 13.3, "298 K": 17.1, "600 K": 21.3, "1000 K": 22.7}, "isochoric_specific_heat_at_298_K_J_per_g_K": 0.572, "mean_on_site_force_constant_N_per_m": {"Y": 235, "V": 576, "O": 267, "H": 277}, "rms_displacement_along_one_axis_at_298_K_Å": {"Y": 0.067, "V": 0.062, "O": 0.087, "H": 0.166}, "rms_displacement_along_one_axis_at_0_K_Å": {"Y": 0.035, "V": 0.036, "O": 0.058, "H": 0.143}, "rms_displacement_by_axis_at_298_K_Å": {"Y": {"a": 0.067, "b": 0.069, "c": 0.064}, "V": {"a": 0.057, "b": 0.065, "c": 0.065}, "O": {"a": 0.081, "b": 0.094, "c": 0.084}, "H": {"a": 0.142, "b": 0.175, "c": 0.172}}}, "ground_state": {"method": "r²SCAN+U", "program": "dft", "energy_above_hull_meV_per_atom": 0, "magnetic_order": "ferromagnetic", "kind_of_order_is_decided_in_this_method": false}, "notes_on_the_results": {"notes": ["The zone's boundary is listed only where a wave doubles the cell. The softest mode there has 57% of its kinetic energy on Y, 31% on O and 12% on V, and moves the atoms mostly along a. O moves furthest.", "The forces are those of its calculated ferromagnetic order at 0 K.", "The remaining notes are on the crystal's structure and ground state.", "The magnetic order is undecided, since the lowest states are too close to rank with confidence.", "The gap depends on the order: in r²SCAN+U and on the same k-points, another state, with opposed spins and no net moment, has a gap that is 0.07 eV wider."]}, "run_times": {"this_property": ["r²SCAN+U single point, 218 runs (spin-polarised): from 29 s (30 atoms, 96 k-points) to 3.1 min (60 atoms, 48 k-points) on 16 vCPUs, summing to 5.1 h.", "PBEsol+U single point, 2 runs (30 atoms, 32 k-points, spin-polarised): 19 to 23 s each on 4 vCPUs (AMD EPYC).", "PBEsol+U single point (30 atoms, 126 k-points, spin-polarised): 18 s on 16 vCPUs (AMD EPYC).", "PBEsol+U search for the lowest filling of the orbitals (30 atoms, 12 k-points, spin-polarised, light settings): 34 s on 4 vCPUs (AMD EPYC).", "PBEsol+U relaxation (30 atoms, 32 k-points, spin-polarised, 6 steps): 23 s on 16 vCPUs (AMD EPYC).", "PBEsol+U single point with band energies, 3 runs (30 atoms, 126 k-points, spin-polarised): from 19 s (bands at 15 k-points) to 48 s (bands at 98 k-points) on 16 vCPUs (AMD EPYC), summing to 90 s.", "PBEsol+U DFPT permittivity and Born charges with their ground state (30 atoms, 48 k-points, further k-points of its own for the field's response, spin-polarised): 38 s on 16 vCPUs (AMD EPYC).", "phonopy, phonon spectrum and thermal properties from given force constants (30 atoms): 23 s on 4 vCPUs (Intel Xeon).", "phonopy, phonon density of states from given force constants (30 atoms): 7 s on 4 vCPUs (Intel Xeon).", "phonopy, phonon dispersion from given force constants (30 atoms): 2 s on 4 vCPUs (Intel Xeon).", "Together these used 82 vCPU-hours."]}}